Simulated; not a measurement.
{"formula": "TcAlSi", "space_group": "P4/nmm", "property": "effective masses", "method": {"name": "r²SCAN without spin–orbit coupling or phonons, as the bare bands' conductivity masses, averaged over each edge's carriers at 300 K", "program": "The DFT code and BoltzTraP2 26.3.1"}, "notes": ["A carrier's mass is the harmonic mean over directions.", "The distance to the next band is the least at one k-point, among the states within 0.1 eV of the edge.", "Values are capped at 50 mₑ. A heavier mass is only rough, and the interpolation's noise can make it far too light.", "Coordinates of k are in the reciprocal axes of the conventional cell.", "The remaining notes are on the crystal's structure and ground state.", "In an intermetallic compound, boride, carbide or silicide of a transition metal, the gap in r²SCAN can be too wide as well as too narrow."], "caution": "Some of these results are doubtful; see the notes after them.", "values": {"electron_mass_mₑ": 0.63, "electron_masses_by_direction_mₑ": {"in the ab plane": 0.81, "along c": 0.44}, "electron_density_of_states_mass_mₑ": 1.7, "effective_density_of_conduction_states_at_300_K_per_cm3": 5.5e+19, "conduction_bottom_at": "near k = (0.25, 0.25, 0)", "distance_to_the_next_conduction_band_eV": 1.64, "hole_mass_mₑ": 0.57, "hole_masses_by_direction_mₑ": {"in the ab plane": 0.38, "along c": "over 50"}, "hole_density_of_states_mass_mₑ": 1.4, "effective_density_of_valence_states_at_300_K_per_cm3": 4.2e+19, "valence_top_at": "Γ", "distance_to_the_next_valence_band_eV": 0.07}, "structure": {"origin_choice": 2, "cell": {"a": 3.148, "c": 8.102}, "sites": [["Tc", "2c", 0.25, 0.25, 0.2297], ["Al", "2c", 0.25, 0.25, 0.5922], ["Si", "2c", 0.25, 0.25, 0.9155]], "relaxed_in": "r²SCAN", "starting_structure": "a calculated one from the Open Quantum Materials Database"}, "ground_state": {"method": "r²SCAN", "program": "dft", "energy_above_hull_meV_per_atom": 0, "magnetic_order": "none"}, "notes_on_the_results": {"notes": ["Holes, whose edge lies at Γ: 0.38 mₑ in the ab plane and 330 along c, with a harmonic mean of 0.57. Their density-of-states mass, with all bands and valleys, is 1.40 mₑ. At the edge's own wavevector, the next band lies 0.09 eV lower. Among the states within 0.1 eV of the edge, that vertical distance falls to about 0.07 eV.", "The gap of these bands, 0.74 eV, is well under HSE06's with spin–orbit coupling, 1.36, so their edges may be other states than the real ones, or have other shapes."], "on_the_method": {"known_error": "These bands' gap is far from HSE06's, which our tests don't cover, and a light band's mass can then be off by a factor of two or more."}}, "run_times": {"this_property": ["r²SCAN single point with band energies, 7 runs (6 atoms, 294 k-points): from 7 s (bands at 1 k-point) to 17 s (bands at 260 k-points) on 4 vCPUs (Intel Xeon), summing to 83 s.", "BoltzTraP2, band interpolation and Boltzmann transport (6 atoms, 3 bands, 766 irreducible k-points): 58 s on 4 vCPUs (AMD EPYC).", "Together these used 9.4 vCPU-minutes."]}}